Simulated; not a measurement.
{"formula": "CoCr2TiO6", "space_group": "R3", "property": "effective masses", "method": {"name": "r²SCAN+U without spin–orbit coupling or phonons, as the bare bands' conductivity masses, averaged over each edge's carriers at 300 K", "program": "The DFT code and BoltzTraP2 26.3.1"}, "notes": ["A carrier's mass is the harmonic mean over directions.", "The distance to the next band is the least at one k-point, among the states within 0.1 eV of the edge.", "A density-of-states mass is that of one band with both spins which would hold as many carriers.", "The moments are held in their order, which a real crystal may have lost at 300 K. Another order, even of nearly the same energy, can halve or double a heavy mass.", "These masses can depend strongly on the U, and with the same U two codes differed by a quarter in one of our tests. Real carriers in such a crystal may hop as small polarons, which are left out.", "Coordinates of k are in the reciprocal axes of the conventional cell.", "The remaining notes are on the crystal's structure and ground state.", "In our tests on oxides, the gap in r²SCAN with a U missed measured ones by 0.5 eV on average, and was about as often too wide as too narrow.", "r²SCAN+U can choose the wrong magnetic order, or give one to a crystal that really has none."], "caution": "Some of these results are doubtful; see the notes after them.", "values": {"electron_mass_mₑ": 6.3, "electron_masses_by_direction_mₑ": {"in the ab plane": 7.2, "along c": 5.1}, "electron_density_of_states_mass_mₑ": 12, "effective_density_of_conduction_states_at_300_K_per_cm3": 1.1e+21, "conduction_bottom_at": "near k = (0.07, 0.26, 1.03)", "distance_to_the_next_conduction_band_of_its_spin_eV": 0.0, "distance_to_the_conduction_bottom_of_the_other_spin_eV": 0.03, "hole_mass_mₑ": 12, "hole_masses_by_direction_mₑ": {"in the ab plane": 15, "along c": 9.5}, "hole_density_of_states_mass_mₑ": 20, "effective_density_of_valence_states_at_300_K_per_cm3": 2.3e+21, "valence_top_at": "near k = (0.44, −0.35, 0.8)", "distance_to_the_next_valence_band_of_its_spin_eV": 0.0, "distance_to_the_valence_top_of_the_other_spin_eV": 0.54}, "structure": {"cell": {"a": 5.038, "c": 13.668}, "sites": [["Co", "3a", 0, 0, 0], ["Cr", "3a", 0, 0, 0.2089], ["Cr", "3a", 0, 0, 0.7076], ["Ti", "3a", 0, 0, 0.5054], ["O", "9b", -0.0003, 0.3148, 0.1155], ["O", "9b", 0.0472, 0.6844, 0.2772]], "relaxed_in": "r²SCAN+U (U = 2.3 eV on Co, 1 eV on Cr and 1.4 eV on Ti)", "starting_structure": "a calculated one from the Alexandria database"}, "ground_state": {"method": "r²SCAN+U", "program": "dft", "energy_above_hull_meV_per_atom": 56, "magnetic_order": "ferrimagnetic"}, "notes_on_the_results": {"notes": ["HSE06 puts the conduction bottom at zone-boundary point k = (0, 0.5, 1), so the electrons' masses may differ from these.", "HSE06 puts the valence top near k = (0.5, −0.25, 0.75), so the holes' masses may differ from these."], "on_the_method": {"known_error": "We have no test on magnets or on bands as narrow as its electrons' and holes', whose masses depend strongly on the functional and the U, and whose real carriers often hop as small polarons."}}, "run_times": {"this_property": ["r²SCAN+U single point with band energies, 6 runs (10 atoms, 432 k-points, spin-polarised): from 11 s (bands at 2 k-points) to 25 s (bands at 320 k-points) on 16 vCPUs (AMD EPYC), summing to 1.8 min.", "BoltzTraP2, band interpolation and Boltzmann transport (10 atoms, 10 bands, 445 irreducible k-points): 12 s on 4 vCPUs (AMD EPYC).", "Together these used 30 vCPU-minutes."]}}